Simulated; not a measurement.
{"formula": "Ca3Rh2", "space_group": "R-3", "property": "orbital make-up of the electronic states", "method": {"name": "r²SCAN, with Löwdin's projections of the states", "program": "our DFT code", "known_error": "In our tests on 61 crystals, our DFT code and VASP agreed within 0.05 eV on a centre and 1 point on a share nine times in ten, but another choice of orbitals often changes a share by 10 to 60% of itself, and typically moves a centre by 0.1 eV, or by 0.3 for an early metal's d and 0.7 for a metal's p."}, "notes": ["Our DFT code projects the states on free atoms' orbitals, made orthogonal by Löwdin's method, and our own script averages over energy, so counts and shares are approximate.", "A shell's centre is the mean energy of the middle 80% of its filled states, over all its element's atoms, and its marks are the means around their 10% and 90% points. Its count includes its share of the bonds, so a formally empty shell has one too.", "Energies are from the Fermi level, and states are counted down to −12 eV. A shell may have gaps between its marks, so its centre is a mean and needn't be a level. Weight in a distant band can pull a mark far out, and the centre too.", "Densities of states are of both spins, and are converged to about 5%, except beside narrow peaks and in dips. Those at the Fermi level are averaged over about 0.1 eV, so beside a steep edge they take in its tail.", "The rest of the states lies in shells that aren't named, such as most elements' outer s, or in no orbital, as between the atoms. Most metals' empty p shells aren't projected on, so their neighbours' counts and shares take in part of that weight.", "The empty d shell of Ca is projected on for the shares, and not for the counts.", "The d shell of Ca is wide enough to take in part of the neighbours' states, so its weight at the Fermi level can be too high."], "values": {"filled_shells": {"Rh 4d": {"electrons_per_atom": 9.0, "centre_eV": -1.5, "lower_mark_eV": -2.3, "upper_mark_eV": -0.7}}, "states_at_the_fermi_level_per_eV_per_atom": 0.51, "mean_states_per_eV_per_atom_in_ranges_from_the_fermi_level": {"−1.5 to 0 eV": 1.57, "−0.3 to 0 eV": 0.58, "0 to 0.3 eV": 0.45, "0 to 1.5 eV": 0.46}, "shares_at_the_fermi_level_percent": {"Rh 4d": 40, "Ca 3d": 28, "the rest": 32}, "states_at_the_fermi_level_per_eV_per_atom_of_its_element": {"Ca 3d": 0.24, "Rh 4d": 0.51}}, "structure": {"cell": {"a": 8.758, "c": 16.361}, "sites": [["Ca", "3a", 0, 0, 0], ["Ca", "6c", 0, 0, 0.204], ["Ca", "18f", 0.0112, 0.2646, 0.5923], ["Rh", "18f", 0.0196, 0.6056, 0.5663]], "relaxed_in": "r²SCAN", "starting_structure": "a calculated one from the Open Quantum Materials Database"}, "ground_state": {"method": "r²SCAN", "program": "our DFT code", "energy_above_hull_meV_per_atom": 63, "magnetic_order": "none"}, "notes_on_the_results": {"notes": ["Within 1.5 eV of the Fermi level the density of states, per eV and atom and averaged over about 0.1 eV, is highest (2.52) at −0.75 eV. It stays above half of that from −2.43 to −0.63 eV, which reaches beyond those 1.5 eV. Within 1.5 eV of the Fermi level it is lowest (0.37) at +1.00 eV."]}, "run_times": {"this_property": ["Our DFT code, r²SCAN single point with density of states, 2 runs (15 atoms, 5×5×5 k-mesh, 10×10×10 k-mesh for the density of states): 42 to 46 s each on 16 vCPUs (AMD EPYC).", "Of these, the runs added for the analysis of the shells (methods run: r²SCAN) used 12 vCPU-minutes.", "Of these, the runs added for the analysis of the Fermi level (methods run: r²SCAN) used 11 vCPU-minutes.", "A calculation may also rest on runs that weren't added for it."]}}